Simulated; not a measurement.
{"formula": "Ti3Pd2", "space_group": "P4/mmm", "property": "magnetic ground state among collinear orders", "method": {"name": "r²SCAN", "program": "dft", "known_error": "On metals with no moment on V to Ni or in an f shell in our tests, it told rightly whether a magnet has a net moment or is an antiferromagnet in 4 of 7, gave moments to 7 of 18 that have no magnetic order, and made weak magnets' moments several times too large. Its competing phases and elements may have used any of our builds. Put on one zero, their energies agreed within 0.13 meV per atom in nine of ten, but about one magnetic run in fifty ended in another state."}, "notes": ["The moments are spins alone, and a site's is that within a sphere whose radius is about 0.4 of its atom's shortest bond.", "A label such as Ti1 counts that element's sites, in the structure's order.", "r²SCAN can give a metal moments that are too large, or that the real one lacks, and can choose the wrong order."], "caution": "Some of these results are doubtful; see the notes after them.", "values": {"magnetic_order": "ferrimagnetic", "kind_of_order_is_decided_in_this_method": false, "net_moment_μB_per_formula_unit": 0.51, "magnetisation_T": 0.076, "site_moments_μB": {"Ti1": -0.65, "Ti3": 0.68}, "spin_polarisation_at_fermi_level_percent": -2, "list_of_orders": [{"order": "spins opposed in none of the Ti1–Ti1 pairs at 2.87 Å, all of the Ti1–Ti3 pairs at 3.79 Å and all of the Ti3–Ti3 pairs at 11.59 Å", "energy_meV_per_magnetic_atom": -10.3}, {"order": "the ground state's order (spins opposed in none of the Ti1–Ti1 pairs at 2.87 Å, all of the Ti1–Ti3 pairs at 3.79 Å and none of the Ti3–Ti3 pairs at 11.59 Å)", "energy_meV_per_magnetic_atom": -8.7}, {"order": "spins opposed in none of the Ti1–Ti1 pairs at 2.87 Å, half of the Ti1–Ti3 pairs at 3.79 Å and all of the Ti3–Ti3 pairs at 11.59 Å", "energy_meV_per_magnetic_atom": -2.2}, {"order": "parallel spins", "energy_meV_per_magnetic_atom": 0}]}, "structure": {"cell": {"a": 2.866, "c": 19.228}, "sites": [["Ti", "1a", 0, 0, 0], ["Ti", "1d", 0.5, 0.5, 0.5], ["Ti", "2g", 0, 0, 0.1976], ["Ti", "2g", 0, 0, 0.3944], ["Pd", "2h", 0.5, 0.5, 0.0988], ["Pd", "2h", 0.5, 0.5, 0.2962]], "relaxed_in": "r²SCAN", "starting_structure": "a calculated one from the Alexandria database"}, "ground_state": {"method": "r²SCAN", "program": "dft", "energy_above_hull_meV_per_atom": 57}, "notes_on_the_results": {"notes": ["By their coarse meshes of k-points, the list's energies can be several meV off.", "The polarisation is averaged over about 0.1 eV, and is negative since it favours the minority spin.", "The magnetic order is undecided, since the lowest states are too close to rank with confidence. One of them has opposed spins and no net moment, and the values are for another. Spins are parallel out to 2.87 Å, and opposed in all of the Ti1–Ti3 pairs at 3.80 Å and in none of the Ti1–Ti1 pairs at 4.05 Å.", "This is the lowest state found from 14 collinear starts. The list's distances and energies, per magnetic atom, are from rougher runs with fewer k-points, on the structure relaxed from parallel spins. With the two compared states relaxed and with the full k-points, this state lies 7.5 meV per magnetic atom below parallel spins. The order that is lowest in the list ends 0.1 meV per magnetic atom above this one. The list leaves out further states, from 0.0 up. The atoms that count as magnetic here are half of the Ti."]}}